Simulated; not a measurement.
{"formula": "Cs2Cd3Te4", "space_group": "Ibam", "property": "relaxed structure and ground state", "method": {"name": "r²SCAN", "program": "ABINIT 10.8.3", "in_general": "The crystal is relaxed with density functional theory in ABINIT, a plane-wave PAW code, using r²SCAN, a meta-GGA functional, with spin. DFT starts from a learned potential's guess (PET-MAD or PET-OMat) where that lies near the starting structure, and from the starting structure too where the guess goes far. A few collinear magnetic orders are tried wherever a moment survives, and the relaxation keeps the starting symmetry unless such an order lowers it. All this is at 0 K, for perfectly ordered crystals, without zero-point energy, spin–orbit coupling, a Hubbard U or long-range dispersion forces. ABINIT's PAW files are the JTH set, which was made with PBE.", "caveats": ["Spin–orbit coupling, which is left out, may narrow this gap. In our tests on 257 tellurides, pooled over methods from PBE and r²SCAN to hybrids and G₀W₀, it took 0.2 eV off the gap in the median, and up to 0.6."]}, "values": {"volume_Å3_per_atom": 39.56, "density_g_per_cm3": 5.19, "formation_energy_eV_per_atom": -0.889, "band_gap_eV": 2.15, "least_direct_gap_eV": 2.15, "magnetic_order": "none"}, "structure": {"cell": {"a": 6.81, "b": 13.285, "c": 15.742}, "sites": [["Cs", "8j", 0.2308, 0.3777, 0], ["Cd", "4a", 0, 0, 0.25], ["Cd", "8g", 0, 0.2729, 0.25], ["Te", "16k", 0.2241, 0.8688, 0.3571]], "relaxed_in": "r²SCAN", "starting_structure": "a measured one from the Crystallography Open Database", "before_relaxation": {"space_group": "Ibam", "cell": {"a": 6.667, "b": 13.01, "c": 15.39}, "sites": [["Cs", "8j", 0.2312, 0.378, 0], ["Cd", "4a", 0, 0, 0.25], ["Cd", "8g", 0, 0.2719, 0.25], ["Te", "16k", 0.2264, 0.8697, 0.3593]]}}, "measured": ["Measured at an unlisted temperature: a = 6.667 Å, b = 13.010 Å and c = 15.390 Å (Narducci and Ibers, Journal of Alloys and Compounds 306, 170, 2000; COD 1521662). The relaxed volume is 6.7% larger. In the measured cell, the relaxed fractional coordinates put every atom within 0.04 Å of its measured place."], "notes_on_the_results": {"notes": ["Relaxed Cs₂Cd₃Te₄: space group Ibam, 18 atoms in the primitive cell, 39.56 Å³ per atom, 5.19 g/cm³", "Neighbours: Cs has 8 Te at 3.97 to 4.12 Å [CsTe₈ cube]. Cd1 has 4 Te at 2.87 Å [CdTe₄ tetrahedron, angles 105 to 116°]. Cd2 has 4 Te (2 at 2.83 and 2 at 2.95 Å) and 2 Cd at 3.46 Å [CdTe₄ tetrahedron, angles 101 to 126°]. Te has 3 Cd (1 at 2.83, 1 at 2.87 and 1 at 2.95 Å) and 4 Cs at 3.97 to 4.12 Å.", "Formation energy: −0.889 eV per atom, from bcc Cs (space group Im-3m), hcp Cd (space group P6_3/mmc) and trigonal Te (space group P3_121).", "Magnetism: no moments survive from a start with parallel spins.", "Band gap (r²SCAN): 2.15 eV, direct, at Γ. Spin–orbit coupling, which is left out, may narrow this gap. In our tests on 257 tellurides, pooled over methods from PBE and r²SCAN to hybrids and G₀W₀, it took 0.2 eV off the gap in the median, and up to 0.6."]}, "run_times": {"this_calculation": ["ABINIT, r²SCAN single point (18 atoms, 16 k-points, spin-polarised, light settings): 10 min on 16 vCPUs (AMD EPYC).", "The learned potential PET-OMat, finite-difference Hessian to precondition DFT's relaxation, 2 runs (18 atoms): 8 to 9 s each on 4 vCPUs (Intel Xeon).", "ABINIT, r²SCAN relaxation, 2 runs (18 atoms): 34 min (45 k-points, 3 steps) and 37 min (16 k-points, 4 steps) on 16 vCPUs (AMD EPYC).", "ABINIT, r²SCAN single point with band energies (18 atoms, 24 k-points, bands at 33 k-points): 28 min on 16 vCPUs (AMD EPYC).", "Together these used 29 vCPU-hours."]}}